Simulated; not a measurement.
{"formula": "Ta3In", "space_group": "P4/mmm", "property": "orbital make-up of the electronic states", "method": {"name": "r²SCAN, with Löwdin's projections of the states", "program": "our DFT code", "known_error": "In our tests on 61 crystals, our DFT code and VASP agreed within 0.05 eV on a centre and 1 point on a share nine times in ten, but another choice of orbitals often changes a share by 10 to 60% of itself, and typically moves a centre by 0.1 eV, or by 0.3 for an early metal's d and 0.7 for a metal's p."}, "notes": ["Our DFT code projects the states on free atoms' orbitals, made orthogonal by Löwdin's method, and our own script averages over energy, so counts and shares are approximate.", "A shell's centre is the mean energy of the middle 80% of its filled states, over all its element's atoms, and its marks are the means around their 10% and 90% points. Its count includes its share of the bonds, so a formally empty shell has one too.", "Energies are from the Fermi level, and states are counted down to −17 eV. A shell may have gaps between its marks, so its centre is a mean and needn't be a level. Weight in a distant band can pull a mark far out, and the centre too.", "Densities of states are of both spins, and are converged to about 5%, except beside narrow peaks and in dips. Those at the Fermi level are averaged over about 0.1 eV, so beside a steep edge they take in its tail.", "The rest of the states lies in shells that aren't named, such as most elements' outer s, or in no orbital, as between the atoms. Most metals' empty p shells aren't projected on, so their neighbours' counts and shares take in part of that weight.", "These states are calculated without spin–orbit coupling, which would split In 5p and Ta 5d."], "caution": "The crystal's structure or ground state is in some doubt; see the notes after the results.", "structure": {"cell": {"a": 3.431, "c": 6.355}, "sites": [["Ta", "1a", 0, 0, 0], ["Ta", "2h", 0.5, 0.5, 0.2307], ["In", "1b", 0, 0, 0.5]], "relaxed_in": "r²SCAN", "starting_structure": "a calculated one from the Alexandria database"}, "values": {"filled_shells": {"Ta 5d": {"electrons_per_atom": 4.0, "centre_eV": -2.1, "lower_mark_eV": -4.4, "upper_mark_eV": -0.6}, "In 5s": {"electrons_per_atom": 1.0, "centre_eV": -6.7, "lower_mark_eV": -8.9, "upper_mark_eV": -3.6}, "In 5p": {"electrons_per_atom": 2.5, "centre_eV": -3.16, "lower_mark_eV": -6.8, "upper_mark_eV": -0.8}}, "states_at_the_fermi_level_per_eV_per_atom": 0.49, "mean_states_per_eV_per_atom_in_ranges_from_the_fermi_level": {"−1.5 to 0 eV": 0.91, "−0.3 to 0 eV": 0.43, "0 to 0.3 eV": 0.58, "0 to 1.5 eV": 0.69}, "shares_at_the_fermi_level_percent": {"Ta 5d": 84, "In 5p": 7, "In 5s": 1, "the rest": 8}, "states_at_the_fermi_level_per_eV_per_atom_of_its_element": {"Ta 5d": 0.55, "In 5s": 0.015, "In 5p": 0.13}}, "ground_state": {"method": "r²SCAN", "program": "our DFT code", "energy_above_hull_meV_per_atom": 6, "magnetic_order": "none"}, "notes_on_the_results": {"notes": ["Within 1.5 eV of the Fermi level the density of states, per eV and atom and averaged over about 0.1 eV, is highest (1.58) at −1.35 eV. It stays above half of that from −1.98 to −0.83 eV. Within 1.5 eV of the Fermi level it is lowest (0.43) at −0.15 eV.", "The remaining notes are on the crystal's structure and ground state.", "Learned potentials relaxed some other structures of this formula and put them higher, and DFT didn't calculate them, so one may still be lower."]}, "run_times": {"this_property": ["Our DFT code, r²SCAN single point with density of states (4 atoms, 600 k-points, 3,971-point k-mesh for the density of states): 13 s on 4 vCPUs (AMD EPYC)."]}}